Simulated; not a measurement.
{"formula": "YGe", "space_group": "Cmcm", "property": "vacancy", "of": {"defect": "Ge vacancy", "charge": 0}, "method": {"name": "r²SCAN supercell, relaxed in a fixed cell", "program": "dft", "known_error": "In 25 pure metals the vacancy's energy was 0.3 eV from the measured one on average and up to 1.1 eV off; no alloy or metallic compound was checked, and of magnetic compounds only two oxides, whose O vacancies were 0.3 and 0.9 eV too high."}, "notes": ["It is in a supercell of 48 atoms that repeats every 10.7 Å.", "Its cell was run without spin, so no moment was looked for.", "In the compound the chemical potential of Ge is at most its element's, and wherever it is lower, the vacancy costs less by as much."], "structure": {"cell": {"a": 4.286, "b": 10.728, "c": 3.955}, "sites": [["Y", "4c", 0, 0.1384, 0.25], ["Ge", "4c", 0, 0.4152, 0.25]], "relaxed_in": "r²SCAN", "starting_structure": "a calculated one from the Materials Project"}, "values": {"formation_energy_with_its_atom_put_in_its_element_eV": 2.53, "the_same_with_no_atom_moved_eV": 2.63, "element_as": "Ge (space group Fd-3m)", "change_of_net_moment_muB": null}, "ground_state": {"method": "r²SCAN", "program": "dft", "energy_above_hull_meV_per_atom": 0, "magnetic_order": "none"}, "notes_on_the_results": {"notes": ["Relaxing moves the nearest atoms: 2 Ge by 0.04 Å inwards on average; 7 Y by between 0.04 Å inwards and 0.07 Å outwards.", "A learned potential (PET-OMat) gave DFT its first guess, and found no other low minimum by pushing the atoms around this vacancy."]}, "run_times": {"this_property": ["The learned potential PET-OMat, relaxations of a supercell with a vacancy (47 atoms, 1 defect position): 24 s on 16 vCPUs (AMD EPYC).", "r²SCAN relaxation in a fixed cell, 2 runs (16 k-points): 2.2 min (48 atoms, 3 steps) and 2.5 min (47 atoms, 5 steps) on 16 vCPUs (AMD EPYC).", "r²SCAN single point, 2 runs (4 atoms): 2 s (192 k-points) and 7 s (1,728 k-points) on 4 vCPUs (AMD EPYC).", "r²SCAN single point, 2 runs (47 atoms): 80 s (16 k-points) and 5.0 min (144 k-points) on 16 vCPUs (Intel Xeon).", "Together these used 3.1 vCPU-hours.", "Its runs, timed or not, include those on the perfect crystal, but not any shared ones behind its element's energy."]}}